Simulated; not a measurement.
{"formula": "K3La3TiS8", "space_group": "R-3m", "property": "relaxed structure and formation energy", "method": {"name": "r²SCAN+rVV10", "program": "dft"}, "notes": ["A learned potential took the relaxation's first steps, and DFT finished it. No distortion of lower symmetry was looked for, except any that an order of spins or orbitals brings, so the crystal may be unstable against one.", "The hull is built from a list of measured and predicted phases of these elements, in the same method. Most of those were relaxed by a learned potential and then loosely by DFT, which in a few left the potential's cell as it was.", "In our tests the cohesive energies of 22 transition metals missed by 0.4 eV per atom on average, and a compound carries its elements' errors in proportion.", "A label such as S1 counts that element's sites, in the structure's order.", "Our list of phases has no other structure of this formula, so none was compared.", "The gap in r²SCAN+rVV10 is typically 20 to 30% too narrow, by our tests."], "values": {"formation_energy_eV_per_atom": -2.006, "energy_above_hull_meV_per_atom": 73, "cohesive_energy_eV_per_atom": 5.0, "band_gap_eV": 1.79, "gap_is_direct": true, "least_direct_gap_eV": 1.79, "density_g_per_cm3": 3.24, "volume_Å3_per_atom": 28.68, "magnetic_order": "none", "dimensions_of_bonding": 3, "is_polar": false, "nearest_neighbours_Å": {"Ti–S": 2.51, "La–S": 2.85, "K–S": 3.16}, "neighbours": {"K": "6 S (2 at 3.16 and 4 at 3.19 Å) [KS₆ octahedron, angles 69 to 111°]", "La": "6 S (2 at 2.85 and 4 at 2.90 Å) [LaS₆ octahedron, angles 74 to 106°]", "Ti": "6 S at 2.51 Å [TiS₆ octahedron]", "S1": "3 La at 2.85 Å and 3 K at 3.16 Å", "S2": "1 Ti at 2.51 Å, 2 La at 2.90 Å and 2 K at 3.19 Å"}, "lowest_mixture_of_other_formulas": [{"formula": "KLa5S8", "space_group": "I-4", "share_of_atoms": 0.467, "formation_energy_eV_per_atom": -2.452, "structure_is_by_analogy": true}, {"formula": "K2TiS3", "space_group": "C2/c", "share_of_atoms": 0.4, "formation_energy_eV_per_atom": -1.601, "structure_is_from": "the Materials Project"}, {"formula": "KLaS2", "space_group": "R-3m", "share_of_atoms": 0.133, "formation_energy_eV_per_atom": -2.205, "structure_is_from": "the Materials Project"}], "energy_above_that_mixture_meV_per_atom": 73}, "structure": {"cell": {"a": 8.22, "c": 22.055}, "sites": [["K", "9d", 0.5, 0, 0.5], ["La", "9e", 0.5, 0, 0], ["Ti", "3a", 0, 0, 0], ["S", "6c", 0, 0, 0.2614], ["S", "18h", 0.146, 0.854, 0.0636]], "relaxed_in": "r²SCAN+rVV10", "before_relaxation": {"source": "a calculated one from the Alexandria database", "space_group": "R-3m", "cell": {"a": 8.256, "c": 22.427}, "sites": [["K", "9d", 0.5, 0, 0.5], ["La", "9e", 0.5, 0, 0], ["Ti", "3a", 0, 0, 0], ["S", "6c", 0, 0, 0.2627], ["S", "18h", 0.1463, 0.8537, 0.0625]]}}, "notes_on_the_results": {"notes": ["Through its 6 S, La shares edges with 4 La and 2 Ti. Through its 6 S, Ti shares edges with 6 La. That count leaves out K.", "The formation energy is relative to bcc K, double hcp La, ω-Ti (lower in r²SCAN+rVV10 than its usual form) and orthorhombic S₈.", "No moments survive from a start with parallel spins.", "The band gap is direct, at Γ."], "on_the_method": {"known_error": "On compounds with a large volume per atom in our tests, it missed measured formation enthalpies by 0.06 eV per atom and volumes by 1.7% on average. Its competing phases and elements may have used any of our builds. Put on one zero, their energies agreed within 0.13 meV per atom in nine of ten, but about one magnetic run in fifty ended in another state."}}, "run_times": {"relaxation_and_ground_state": ["The learned potential PET-MAD, first guess at the structure, which DFT may not use (15 atoms): 11 s on 4 vCPUs (AMD EPYC).", "r²SCAN+rVV10 single point, 2 runs (15 atoms): 18 s (108 k-points) and 20 s (25 k-points, spin-polarised) on 4 vCPUs (Intel Xeon).", "r²SCAN+rVV10 relaxation (15 atoms, 25 k-points, 5 steps): 6 s on 16 vCPUs (Intel Xeon).", "r²SCAN+rVV10 single point with band energies (15 atoms, 25 k-points, bands at 35 k-points): 13 s on 16 vCPUs (Intel Xeon).", "r²SCAN+rVV10 single point with band energies (15 atoms, 25 k-points, bands at 3 k-points): 12 s on 4 vCPUs (Intel Xeon).", "Together these used 9.1 vCPU-minutes."]}}